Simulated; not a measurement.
{"formula": "Ba4Rh3Cu", "space_group": "Pmm2", "property": "relaxed structure and formation energy", "method": {"name": "r²SCAN", "program": "dft", "known_error": "On alloys and other crystals with few anions or none in our tests, it missed measured formation enthalpies by 0.05 eV per atom and volumes by 1.5% on average. Its competing phases and elements may have used any of our builds. Put on one zero, their energies agreed within 0.13 meV per atom in nine of ten, but about one magnetic run in fifty ended in another state."}, "notes": ["A learned potential took the relaxation's first steps, and DFT finished it. No distortion of lower symmetry was looked for, except any that an order of spins or orbitals brings, so the crystal may be unstable against one.", "The hull is built from a list of measured and predicted phases of these elements, in the same method. Most of those were relaxed by a learned potential and then loosely by DFT, which in a few left the potential's cell as it was.", "In our tests the cohesive energies of 22 transition metals missed by 0.4 eV per atom on average, and a compound carries its elements' errors in proportion.", "The states at the Fermi level are averaged over about 0.1 eV.", "A label such as Ba1 counts that element's sites, in the structure's order.", "The formation energy is relative to bcc Ba, fcc Rh and fcc Cu.", "Our list of phases has no other structure of this formula, so none was compared."], "caution": "Some of these results are doubtful; see the notes after them.", "values": {"formation_energy_eV_per_atom": -0.185, "energy_above_hull_meV_per_atom": 29, "cohesive_energy_eV_per_atom": 3.73, "band_gap_eV": 0.0, "states_at_fermi_level_per_eV_per_atom": 0.57, "unenhanced_sommerfeld_coefficient_mJ_per_K2_per_mol_of_atoms": 1.34, "density_g_per_cm3": 6.33, "volume_Å3_per_atom": 30.22, "magnetic_order": "ferromagnetic", "kind_of_order_is_decided_in_this_method": false, "net_moment_μB_per_formula_unit": 0.45, "dimensions_of_bonding": 3, "is_polar": true, "nearest_neighbours_Å": {"Rh–Cu": 2.46, "Rh–Rh": 2.47, "Ba–Rh": 3.04, "Ba–Cu": 3.17}, "neighbours": {"Ba1": "3 Rh (2 at 3.04 and 1 at 3.51 Å, the nearest two 104° apart), 4 Cu at 3.52 Å and 2 Ba at 3.92 Å", "Ba2": "7 Rh (2 at 3.10, 1 at 3.47 and 4 at 3.54 Å) and 6 Ba (2 at 3.89 and 4 at 3.99 Å)", "Ba3": "2 Cu at 3.17 Å, 5 Rh (1 at 3.33 and 4 at 3.59 Å) and 6 Ba (2 at 3.92 and 4 at 3.99 Å)", "Ba4": "6 Rh (2 at 3.09 and 4 at 3.54 Å), 1 Cu at 3.45 Å and 2 Ba at 3.89 Å", "Rh1": "2 Rh at 2.47 Å (142° apart) and 7 Ba (2 at 3.10, 1 at 3.51 and 4 at 3.54 Å)", "Rh2": "2 Cu at 2.46 Å (143° apart) and 7 Ba (2 at 3.04, 1 at 3.47 and 4 at 3.59 Å)", "Rh3": "2 Rh at 2.47 Å (142° apart) and 7 Ba (2 at 3.09, 1 at 3.33 and 4 at 3.54 Å)", "Cu": "2 Rh at 2.46 Å (143° apart) and 7 Ba (2 at 3.17, 1 at 3.45 and 4 at 3.52 Å)"}, "lowest_mixture_of_other_formulas": [{"formula": "BaRh", "space_group": "R-3m", "share_of_atoms": 0.5, "formation_energy_eV_per_atom": -0.223, "structure_is_from": "Alexandria"}, {"formula": "Ba2RhCu", "space_group": "P6_3/mmc", "share_of_atoms": 0.5, "formation_energy_eV_per_atom": -0.206, "structure_is_from": "OQMD"}], "energy_above_that_mixture_meV_per_atom": 29}, "structure": {"cell": {"a": 4.664, "b": 4.797, "c": 10.805}, "sites": [["Ba", "1a", 0, 0, 0], ["Ba", "1b", 0, 0.5, 0.4932], ["Ba", "1c", 0.5, 0, 0.292], ["Ba", "1d", 0.5, 0.5, 0.7809], ["Rh", "1a", 0, 0, 0.6749], ["Rh", "1b", 0, 0.5, 0.1724], ["Rh", "1c", 0.5, 0, 0.6005], ["Cu", "1d", 0.5, 0.5, 0.1005]], "relaxed_in": "r²SCAN", "before_relaxation": {"source": "a calculated one from the Alexandria database", "space_group": "Pmm2", "cell": {"a": 4.646, "b": 4.801, "c": 11.277}, "sites": [["Ba", "1a", 0, 0, 0], ["Ba", "1b", 0, 0.5, 0.494], ["Ba", "1c", 0.5, 0, 0.2877], ["Ba", "1d", 0.5, 0.5, 0.7786], ["Rh", "1a", 0, 0, 0.6781], ["Rh", "1b", 0, 0.5, 0.1794], ["Rh", "1c", 0.5, 0, 0.597], ["Cu", "1d", 0.5, 0.5, 0.0961]]}}, "notes_on_the_results": {"notes": ["The magnetic order is undecided, since the lowest states are too close to rank with confidence. DFT often gives a metal weak moments that the real one lacks, so this one's may not be real."]}, "run_times": {"relaxation_and_ground_state": ["The learned potential PET-MAD, first guess at the structure, which DFT may not use (8 atoms): 11 s on 4 vCPUs (AMD EPYC).", "r²SCAN single point, 6 runs (8 atoms): from 20 s (196 k-points, light settings) to 49 s (196 k-points, spin-polarised, light settings) on 4 vCPUs (AMD EPYC), summing to 3.1 min.", "r²SCAN single point, 11 runs (spin-polarised): from 23 s (8 atoms, 384 k-points) to 54 s (16 atoms, 108 k-points, light settings) on 16 vCPUs (AMD EPYC), summing to 6.0 min.", "r²SCAN relaxation (8 atoms, 168 k-points, spin-polarised, 6 steps): 24 s on 16 vCPUs (AMD EPYC).", "r²SCAN single point with band energies (8 atoms, 432 k-points, bands at 192 k-points, spin-polarised): 43 s on 16 vCPUs (AMD EPYC).", "Together these used 2.1 vCPU-hours."]}}